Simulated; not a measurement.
{"formula": "Sn3N4", "space_group": "Fd-3m", "property": "point defect", "of": {"defect": "Sn vacancy", "site": ["Sn", "16d", 0.5, 0.5, 0.5]}, "method": {"name": "HSE06 supercell at one k-point, with the atoms held where r²SCAN left them after a search in PBEsol, and corrected for its size", "program": "VASP 6.6.1, with our DFT code for the band gap and the permittivities, and pydefect 0.10.1 for the correction"}, "notes": ["VASP then ran HSE06 on six of the defect's structures and on the perfect cell, with the atoms held. Those are the states that were stable in r²SCAN or might become so, and the hybrid hasn't tested any other charge. The valence-band top is the perfect cell's highest level, moved by r²SCAN's step from its k-point to the true top, and the gap of 1.6 eV is HSE06's by our DFT code. These values leave out spin–orbit coupling, which hardly changes the ground state's gap.", "At a charge of −2 or above, the vacancy's holes can bond the anions around it in many ways. So further starting structures brought those anions together, or moved one towards the empty site. The most promising new structures, if any, were also relaxed in r²SCAN, and count where it finds them clearly lower. A still lower one isn't ruled out.", "Only the nearest neighbours are listed, so longer bonds may be left out."], "caution": "Some of these results are doubtful; see the notes after them.", "structure": {"origin_choice": 2, "cell": {"a": 9.037}, "sites": [["Sn", "8a", 0.125, 0.125, 0.125], ["Sn", "16d", 0.5, 0.5, 0.5], ["N", "32e", 0.259, 0.259, 0.259]], "relaxed_in": "r²SCAN", "starting_structure": "a calculated one from the Materials Project"}, "values": {"host_band_gap_eV": 1.64, "stable_charges": [4, 3, 2, 1, 0], "transition_levels": [{"charges": "+4/+3", "above_valence_band_eV": 0.54, "below_conduction_band_eV": 1.09}, {"charges": "+3/+2", "above_valence_band_eV": 0.59, "below_conduction_band_eV": 1.05}, {"charges": "+2/+1", "above_valence_band_eV": 1.55, "below_conduction_band_eV": 0.09}, {"charges": "+1/0", "above_valence_band_eV": 1.55, "below_conduction_band_eV": 0.08}]}, "ground_state": {"method": "r²SCAN", "program": "our DFT code", "energy_above_hull_meV_per_atom": 89, "magnetic_order": "none"}, "notes_on_the_results": {"notes": ["Charges from +4 to −4 were calculated, in a supercell of 84 atoms whose images lie 11.1 Å apart. There, at one mean-value k-point, away from Γ, VASP relaxed 60 defect structures with PBEsol, and then, with r²SCAN, the best at each charge that the defect held. A relaxation stops, often at its first step in the second functional, once it is predicted to gain under 4 meV more in the first or 8 meV in the second, and that gain is counted. One that runs out of steps may have up to 50 meV left. The size correction (after Kumagai and Oba) uses a static permittivity of 15.4. Of two sites it is on the one that is lowest at a charge of −4, by 0.22 eV in PBEsol. Its other charges were started only there, and on another site its levels may differ.", "As the Fermi level rises through the gap, the defect's charge goes from +4 to +3, then +2, then +1, then 0. (+4/+3) lies 0.54 eV above the valence-band top and 1.09 eV below the conduction-band bottom. (+3/+2) lies 0.59 eV above the valence-band top and 1.05 eV below the conduction-band bottom. (+2/+1) lies 1.55 eV above the valence-band top and 0.09 eV below the conduction-band bottom. (+1/0) lies 1.55 eV above the valence-band top and 0.08 eV below the conduction-band bottom. No negative state was found to be stable in the gap (though the crossing (0/−1) lies only 0.35 eV inside the conduction band).", "Counting from the valence-band top, the study from r²SCAN's energies, in the same gap, has (+4/+3) at 0.49 eV; (+3/+2) at 0.62 eV; (+2/0) at 1.49 eV.", "At a charge of 0, one N atom nearby moves 2.3 Å, into the empty site, and then has 2 N at 1.35 Å. At a charge of +1, with one unpaired electron and 38% of the atoms' spin on one Sn, one N atom nearby moves 2.4 Å, into the empty site, and then has 2 N at 1.30 to 1.37 Å, while one other N atom moves 1.6 Å towards the site, and 4 atoms have between them formed 3 N–N bonds of 1.30 to 1.37 Å. At a charge of +2, one N atom nearby moves 2.6 Å, into the empty site, and then has 2 N at 1.34 to 1.37 Å, while one other N atom moves 1.5 Å, and 4 atoms have between them formed 3 N–N bonds of 1.34 to 1.37 Å. At a charge of +3, with one unpaired electron and 35% of the atoms' spin on one Sn, one N atom nearby moves 2.5 Å, into the empty site, and then has 2 N at 1.34 to 1.37 Å, while one other N atom moves 1.5 Å, and 4 atoms have between them formed 3 N–N bonds of 1.34 to 1.37 Å. At a charge of +4, one N atom nearby moves 2.5 Å, into the empty site, and then has 2 N at 1.35 Å, while one other N atom moves 1.5 Å, and 4 atoms have between them formed 3 N–N bonds of 1.35 Å.", "At a charge of +3, HSE06 leaves a force of 1.6 eV/Å, net of any in the perfect cell, on an atom, so that state might gain up to some tenths of an eV by relaxing.", "The charges +3 and +1 are stable by 0.02 eV at most, which is within this method's error, so they may not all be stable.", "The remaining notes are on the crystal's structure and ground state.", "At its size, the gap in r²SCAN is typically 20 to 40% too narrow, by our tests, and can be under half the real one."], "on_the_method": {"known_error": "This sort of defect wasn't checked systematically, but donors' levels deeper than 0.1 eV were 0.3 eV from measured ones on average, and anion vacancies' 0.5 eV."}}, "run_times": {"this_property": ["Our DFT code, HSE06 single point with band energies (14 atoms, 5×5×5 k-mesh, bands at 1 k-point): 50 s on 16 vCPUs (AMD EPYC).", "Our DFT code, r²SCAN single point with band energies (14 atoms, 5×5×5 k-mesh, bands at 4 k-points): 6 s on 4 vCPUs (AMD EPYC).", "Our DFT code, r²SCAN DFPT Γ-point phonons, permittivity and Born charges with their ground state (14 atoms, 5×5×5 k-mesh, 7×7×7 k-mesh for the density and further k-points of its own for the field's response): 85 s on 4 vCPUs (AMD EPYC 9R45).", "pydefect, finite-size charge corrections, 66 runs: 2 to 4 s each on 4 vCPUs, summing to 2.5 min.", "Its runs, timed or not, include those on the perfect crystal, and the semilocal search for the defect's structures."]}}